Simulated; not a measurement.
{"formula": "Ti2Rh", "space_group": "I4/mmm", "property": "Raman spectrum", "method": {"name": "harmonic modes at Γ, from force constants by perturbation theory in r²SCAN", "program": "The DFT code, with our own scripts for the modes and their symmetries", "known_error": "In our tests on 8 metals, half of 23 measured Raman lines were met within 2.1%, but three were 13 to 15% off."}, "notes": ["The lines' areas aren't calculated.", "The k-points can move a metal's low modes far: in our tests a denser mesh raised one by half in one metal, and made a large imaginary one real in another."], "caution": "Some of these results are doubtful; see the notes after them.", "structure": {"cell": {"a": 3.049, "c": 9.808}, "sites": [["Ti", "4e", 0, 0, 0.3384], ["Rh", "2a", 0, 0, 0]], "relaxed_in": "r²SCAN", "starting_structure": "a calculated one from the Materials Project"}, "values": {"lines_allowed_by_symmetry": 2, "strongest_line_cm-1": null, "strongest_line_percent_of_area": null, "strongest_line_efficiency_1e-9_per_cm_per_sr": null, "total_efficiency_1e-9_per_cm_per_sr": null, "lines": [{"frequency_cm-1": 263, "symmetry": "Eg", "kinetic_energy_and_motion": "Ti 100%"}, {"frequency_cm-1": 353, "symmetry": "A1g", "kinetic_energy_and_motion": "Ti 100%"}], "optical_modes_by_where_symmetry_allows_them": {"Raman": "A1g + Eg", "infrared": "A2u + Eu"}}, "ground_state": {"method": "r²SCAN", "program": "dft", "energy_above_hull_meV_per_atom": 0, "magnetic_order": "none"}, "notes_on_the_results": {"notes": ["In r²SCAN the crystal has no gap, so any laser would be in resonance.", "A separate calculation of its harmonic spectrum, by frozen waves, found no imaginary mode at its own wavevectors."]}, "run_times": {"this_property": ["r²SCAN DFPT Γ-point phonons with their ground state (3 atoms, 4,608 k-points): 77 s on 16 vCPUs (AMD EPYC)."]}}